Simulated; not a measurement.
{"formula": "Au7Al5", "space_group": "C2/m", "property": "plasma frequency and Fermi velocity", "method": {"name": "r²SCAN", "program": "The DFT code and BoltzTraP2 26.3.1", "known_error": "In our tests on 28 metals, its plasma frequencies missed the measured ones by 13% in the median and were mostly too high, most of all in the magnets Fe and FeSn, at 1.7 and 2.6 times the measured."}, "notes": ["BoltzTraP2 interpolated the bands from 2100 irreducible k-points. The sums over the Fermi surface are at 300 K, without spin–orbit coupling. The plasma frequency is Drude's, unscreened. All electrons are taken to have one mean free path λ, which isn't calculated. Correlations that make electrons heavier are left out."], "values": {"plasma_frequency_eV": 5.42, "rms_fermi_velocity_1e5_m_per_s": 8.27, "resistivity_times_mean_free_path_1e-16_ohm_m2": 14.9, "lowest_plasma_frequency_eV": 5.21, "highest_plasma_frequency_eV": 5.74, "resistivity_times_mean_free_path_along_best_axis_1e-16_ohm_m2": 13.2, "resistivity_times_mean_free_path_along_worst_axis_1e-16_ohm_m2": 16.4}, "structure": {"cell": {"a": 13.238, "b": 3.368, "c": 10.653, "beta": 122}, "sites": [["Au", "2a", 0, 0, 0], ["Au", "4i", 0.1491, 0, 0.7836], ["Au", "4i", 0.1753, 0, 0.537], ["Au", "4i", 0.4464, 0, 0.7195], ["Al", "2d", 0, 0.5, 0.5], ["Al", "4i", 0.2053, 0, 0.2446], ["Al", "4i", 0.3532, 0, 0.0228]], "relaxed_in": "r²SCAN", "starting_structure": "a calculated one from the Alexandria database"}, "ground_state": {"method": "r²SCAN", "program": "dft", "energy_above_hull_meV_per_atom": 64, "magnetic_order": "none"}, "notes_on_the_results": {"notes": ["The plasma frequency is 5.74 eV along b, 5.30 at 11° from a and 5.21 at 11° from the normal to the ab plane, with a root mean square of 5.42. On their own k-mesh, these sums have 0.28 states per eV and atom at the Fermi level.", "The resistivity times λ is 13.2 × 10⁻¹⁶ Ω m² along b, 15.5 at 4° from [10−1] and 16.4 at 18° from [101], with a harmonic mean of 14.9."]}, "run_times": {"this_property": ["r²SCAN single point with band energies, 9 runs (12 atoms, 240 k-points): from 9 s (bands at 111 k-points) to 24 s (bands at 700 k-points) on 16 vCPUs (AMD EPYC), summing to 3.0 min.", "BoltzTraP2, band interpolation and Boltzmann transport, 4 runs (12 atoms, 6 bands): from 8 s (111 irreducible k-points) to 30 s (2,100 irreducible k-points) on 4 vCPUs (Intel Xeon), summing to 58 s.", "Together these used 52 vCPU-minutes."]}}